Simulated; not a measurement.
{"formula": "TiCoGe", "space_group": "P-62m", "property": "a calculation that gave no result", "of": {"calculation": "a slab", "settings": {"faces": 3, "most_electrons": 2100, "hybrid_electrons": 1200, "states": true, "thickness": 12, "hybrid": false}, "face": "(1 0 -1 0)", "cut": "2 of 2"}, "method": {"name": "a slab, for the crystal as relaxed in r²SCAN", "program": "dft"}, "notes": ["Those differ slightly, which adds to the error of any difference between the runs, and can by itself fail a check.", "The remaining notes are on the crystal's structure and ground state.", "r²SCAN can give a metal moments that are too large, or that the real one lacks, and can choose the wrong order."], "structure": {"cell": {"a": 6.263, "c": 3.618}, "sites": [["Ti", "3f", 0.4211, 0, 0], ["Co", "3g", 0.7521, 0, 0.5], ["Ge", "1a", 0, 0, 0], ["Ge", "2d", "1/3", "2/3", 0.5]], "relaxed_in": "r²SCAN", "starting_structure": "a calculated one from the Materials Project"}, "ground_state": {"method": "r²SCAN", "program": "dft", "energy_above_hull_meV_per_atom": 0, "magnetic_order": "antiferromagnetic"}, "notes_on_the_results": {"notes": ["The slab of (1 0 -1 0) gave no values. A run needed more time or memory than it was given."]}, "run_times": {"this_calculation": ["The learned potential PET-OMat, first guess at the structure, which DFT may not use (18 atoms): 11 s on 4 vCPUs (AMD EPYC).", "The learned potential PET-OMat, screening and relaxations of candidate slabs, 4 runs: from 10 s (at most 97 atoms) to 2.1 min (at most 96 atoms, 1 face) on 16 vCPUs (Intel Xeon), summing to 5.1 min.", "r²SCAN relaxation in a fixed cell (90 atoms, 16 k-points, spin-polarised, cell with vacuum, 5 steps): 79 min on 32 vCPUs (AMD EPYC).", "r²SCAN single point (90 atoms, 30 k-points, spin-polarised, cell with vacuum): 4.2 min on 32 vCPUs (AMD EPYC).", "r²SCAN single point, 3 runs (spin-polarised): from 43 s (18 atoms, 9×9×9 k-mesh) to 6.0 min (18 atoms, 840 k-points) on 16 vCPUs, summing to 10 min.", "r²SCAN single point (18 atoms, 864 k-points, spin-polarised): 9 s on one H100 GPU.", "r²SCAN relaxation in a fixed cell, 2 runs (36 atoms, spin-polarised, cell with vacuum): 1.7 min (36 k-points, 5 steps) and 4.7 min (30 k-points, 7 steps) on 16 vCPUs (AMD EPYC).", "r²SCAN relaxation in a fixed cell, unfinished (72 atoms, 16 k-points, spin-polarised, cell with vacuum): 5.9 h on 16 vCPUs (AMD EPYC).", "r²SCAN single point (36 atoms, 81 k-points, spin-polarised, cell with vacuum): 6.2 min on 16 vCPUs (AMD EPYC).", "Together these used 145 vCPU-hours and 9 s of an H100."]}}